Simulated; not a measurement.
{"formula": "TaNi4Cu", "space_group": "F-43m", "property": "relaxed structure and formation energy", "method": {"name": "r²SCAN", "program": "dft", "known_error": "On alloys and other crystals with few anions or none in our tests, it missed measured formation enthalpies by 0.05 eV per atom and volumes by 1.5% on average. Its competing phases and elements may have used any of our builds. Put on one zero, their energies agreed within 0.13 meV per atom in nine of ten, but about one magnetic run in fifty ended in another state."}, "notes": ["A learned potential took the relaxation's first steps, and DFT finished it. No distortion of lower symmetry was looked for, except any that an order of spins or orbitals brings, so the crystal may be unstable against one.", "The values with spin–orbit coupling rest on a further run, with no atom moved. All the others leave it out.", "The hull is built from a list of measured and predicted phases of these elements, in the same method. Most of those were relaxed by a learned potential and then loosely by DFT, which in a few left the potential's cell as it was.", "In our tests the cohesive energies of 22 transition metals missed by 0.4 eV per atom on average, and a compound carries its elements' errors in proportion.", "The states at the Fermi level are averaged over about 0.1 eV.", "The formation energy is relative to bcc Ta, ferromagnetic fcc Ni and fcc Cu.", "Our list of phases has no other structure of this formula, so none was compared."], "values": {"formation_energy_eV_per_atom": -0.188, "energy_above_hull_meV_per_atom": 40, "cohesive_energy_eV_per_atom": 5.26, "band_gap_eV": 0.0, "states_at_fermi_level_per_eV_per_atom": 0.62, "unenhanced_sommerfeld_coefficient_mJ_per_K2_per_mol_of_atoms": 1.47, "density_g_per_cm3": 11.31, "volume_Å3_per_atom": 11.72, "magnetic_order": "none", "formation_energy_with_spin_orbit_eV_per_atom": -0.187, "band_gap_with_spin_orbit_eV": 0.0, "states_at_fermi_level_with_spin_orbit_per_eV_per_atom": 0.62, "dimensions_of_bonding": 3, "is_polar": false, "nearest_neighbours_Å": {"Ni–Ni": 2.31, "Ni–Cu": 2.72, "Ta–Ni": 2.72}, "neighbours": {"Ta": "12 Ni at 2.72 Å and 4 Cu at 2.84 Å", "Ni": "6 Ni (3 at 2.31 and 3 at 2.33 Å), 3 Cu at 2.72 Å and 3 Ta at 2.72 Å [icosahedron]", "Cu": "12 Ni at 2.72 Å and 4 Ta at 2.84 Å"}, "lowest_mixture_of_other_formulas": [{"formula": "TaNi3", "space_group": "I4/mmm", "share_of_atoms": 0.667, "formation_energy_eV_per_atom": -0.341, "structure_is_from": "the Materials Project"}, {"formula": "Cu", "share_of_atoms": 0.167}, {"formula": "Ni", "share_of_atoms": 0.167}], "energy_above_that_mixture_meV_per_atom": 40}, "structure": {"cell": {"a": 6.553}, "sites": [["Ta", "4a", 0, 0, 0], ["Ni", "16e", 0.6245, 0.6245, 0.6245], ["Cu", "4c", 0.25, 0.25, 0.25]], "relaxed_in": "r²SCAN", "before_relaxation": {"source": "a calculated one from the Alexandria database", "space_group": "F-43m", "cell": {"a": 6.626}, "sites": [["Ta", "4a", 0, 0, 0], ["Ni", "16e", 0.6245, 0.6245, 0.6245], ["Cu", "4c", 0.25, 0.25, 0.25]]}}, "notes_on_the_results": {"notes": ["No lower state came from starting with parallel or opposed spins."]}, "run_times": {"relaxation_and_ground_state": ["The learned potential PET-OMat, first guess at the structure, which DFT may not use (6 atoms): 10 s on 4 vCPUs (AMD EPYC).", "r²SCAN single point, 12 runs: from 6 s (6 atoms, 8×8×8 k-mesh, light settings) to 39 s (12 atoms, 216 k-points, spin-polarised, light settings) on 4 vCPUs (AMD EPYC), summing to 3.4 min.", "r²SCAN relaxation (6 atoms, 8×8×8 k-mesh, 5 steps): 9 s on 4 vCPUs (AMD EPYC).", "r²SCAN single point with band energies (6 atoms, 9×9×9 k-mesh, bands at 108 k-points): 16 s on 4 vCPUs (AMD EPYC).", "r²SCAN single point with density of states (6 atoms, 7×7×7 k-mesh, 14×14×14 k-mesh for the density of states): 14 s on 4 vCPUs (AMD EPYC).", "r²SCAN+SOC single point with density of states (6 atoms, 7×7×7 k-mesh, 14×14×14 k-mesh for the density of states): 12 s on 16 vCPUs (AMD EPYC).", "Together these used 20 vCPU-minutes."]}}